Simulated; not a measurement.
{"formula": "URhIn", "space_group": "P-62m", "property": "surface energy and work function", "of": {"face": "(1 0 -1 0)", "termination": "half a plane of URhIn, with In at 1.64 Å beneath it as cut"}, "method": {"name": "r²SCAN on a slab", "program": "dft", "known_error": "In our r²SCAN tests on four faces of Fe and Ni, work functions were 0.25 to 1.0 eV too low, and Fe's mean surface energy matched measurement; other magnets' are untested."}, "notes": ["The slab was started in the crystal's magnetic order, and no other was tried at the face.", "Its f electrons can settle in other orbitals than the crystal's, which isn't checked directly. In our tests that moved a metal's surface energy by about 0.1 J/m², and made an oxide's far too high.", "The surface stress is rough: in our test on one face of a metal, it went from 0.8 to 1.9 N/m with the mesh and the thickness.", "The moments are sizes, for each element's outermost atoms, however deep those lie. Each is within a sphere whose radius is about 0.4 of its atom's shortest bond, so a change in that bond at the face changes the value by that alone.", "The cut leaves half of one plane on each side, and a face that ends in a whole plane can have very different values.", "The cut breaks 16.9 U–In (3.19 to 3.37 Å), 13.5 Rh–In (2.72 to 2.88 Å), 10.2 U–Rh (3.01 to 3.13 Å) and 6.8 In–In (3.25 to 3.27 Å) bonds per nm², for the two new faces together.", "The slab is bare and stoichiometric. A learned potential (PET-OMat) chose its cut and starting positions, from which r²SCAN relaxed it. A reconstruction may have been missed, and no other thickness was tried.", "The values leave out spin–orbit coupling.", "The remaining notes are on the crystal's structure and ground state.", "A partly filled 5f shell has several states in r²SCAN, and a calculation can end in one that is up to 0.1 eV per atom above the lowest, with another gap and another ranking of the magnetic orders. In our tests, r²SCAN's volumes for metals with moments on uranium ran from 4% too small to 7% too large.", "DFT can miss strong correlation in the 5f bands of uranium, so the real states at the Fermi level may be quite different.", "r²SCAN can give a metal moments that are too large, or that the real one lacks, and can choose the wrong order."], "caution": "Some of these results are doubtful; see the notes after them.", "structure": {"cell": {"a": 7.492, "c": 3.949}, "sites": [["U", "3f", 0.4144, 0, 0], ["Rh", "1a", 0, 0, 0], ["Rh", "2d", "1/3", "2/3", 0.5], ["In", "3g", 0.749, 0, 0.5]], "relaxed_in": "r²SCAN", "starting_structure": "a calculated one from the Materials Project", "slab": {"atoms": 36, "thickness_A": 13.0, "surface_cell": {"a": 7.9, "b": 8.46, "gamma": 62.2}}}, "values": {"surface_energy_J_per_m2": 1.28, "work_function_eV": 3.43, "tensile_surface_stress_averaged_over_directions_N_per_m": 1.8, "outer_atoms_move_out_from_slab_middle_A": {"In": -0.19, "Rh": -1.71, "U": -0.52}, "moment_within_spheres_of_topmost_atoms_μB": {"U": 2.33}, "their_moment_within_spheres_in_the_crystal_μB": {"U": 2.27}}, "ground_state": {"method": "r²SCAN", "program": "dft", "energy_above_hull_meV_per_atom": 20, "magnetic_order": "antiferromagnetic"}, "notes_on_the_results": {"notes": ["Those differ slightly, which adds to the error of any difference between the runs, and can by itself fail a check.", "Relaxing forms new U–Rh bonds of 2.68 Å in place of severed ones.", "It moves Rh atoms by up to 2.0 Å, so the values are of a face that has rearranged, and may no longer end as it was cut.", "Another cut of this face gives 1.24 J/m².", "The remaining notes are on the crystal's structure and ground state.", "The ground state's moments on uranium are the spins alone, without the orbital moments that spin–orbit coupling brings. The real moments on uranium, and their order, may be quite different, and in many such metals they vanish.", "In its magnetic order, a distortion strains the crystal by up to 0.3% and shifts atoms by up to 0.04 Å, which is averaged out in the structure that is given."]}, "run_times": {"this_property": ["The learned potential PET-OMat, first guess at the structure, which DFT may not use (18 atoms): 7 s on 4 vCPUs (AMD EPYC).", "The learned potential PET-OMat, screening and relaxations of candidate slabs, 3 runs (at most 96 atoms): from 53 s (1 face) to 3.9 min (9 faces) on 16 vCPUs (AMD EPYC), summing to 6.5 min.", "r²SCAN relaxation in a fixed cell, with its SCF unconverged (36 atoms, 25 k-points, spin-polarised, cell with vacuum): 28 min on 16 vCPUs (AMD EPYC).", "r²SCAN relaxation in a fixed cell (36 atoms, 25 k-points, spin-polarised, cell with vacuum, 5 steps): 2.0 h on 32 vCPUs (AMD EPYC).", "r²SCAN single point, with its SCF unconverged (36 atoms, 49 k-points, spin-polarised, cell with vacuum): 45 min on 16 vCPUs (AMD EPYC).", "r²SCAN single point (36 atoms, 49 k-points, spin-polarised, cell with vacuum): 75 min on 32 vCPUs (Intel Xeon).", "r²SCAN single point, 6 runs (spin-polarised): from 3.5 min (18 atoms, 490 k-points) to 33 min (18 atoms, 680 k-points) on 16 vCPUs (AMD EPYC), summing to 69 min.", "r²SCAN single point, 2 runs (spin-polarised): 12 min (36 atoms, 336 k-points) and 36 min (72 atoms, 28 k-points, cell with vacuum) on 32 vCPUs.", "r²SCAN relaxation in a fixed cell (72 atoms, 15 k-points, spin-polarised, cell with vacuum, 20 steps): 72 min on 32 vCPUs (AMD EPYC).", "r²SCAN relaxation in a fixed cell, 3 runs (spin-polarised, cell with vacuum): from 6.1 min (36 atoms, 25 k-points, 5 steps) to 63 min (36 atoms, 25 k-points, 42 steps) on 16 vCPUs (AMD EPYC), summing to 79 min.", "Together these used 229 vCPU-hours.", "These runs were for 5 cuts of its faces together."]}}